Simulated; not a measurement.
{"formula": "Ag4ZnF6", "space_group": "P4/mnc", "property": "effective masses", "method": {"name": "r²SCAN without spin–orbit coupling or phonons, as the bare bands' conductivity masses, averaged over each edge's carriers at 300 K", "program": "The DFT code and BoltzTraP2 26.3.1"}, "notes": ["A carrier's mass is the harmonic mean over directions.", "The distance to the next band is the least at one k-point, among the states within 0.1 eV of the edge.", "Spin–orbit coupling splits a degenerate valence top, and can make the holes' density-of-states mass lighter.", "The remaining notes are on the crystal's structure and ground state.", "r²SCAN puts Cu's and Ag's filled d levels too high, so such a compound's gap is typically 1 to 2 eV too narrow, and can close."], "caution": "Some of these results are doubtful; see the notes after them.", "structure": {"cell": {"a": 6.556, "c": 7.083}, "sites": [["Ag", "8g", 0.1509, 0.6509, 0.25], ["Zn", "2a", 0, 0, 0], ["F", "4e", 0, 0, 0.2787], ["F", "8h", 0.1049, 0.2964, 0]], "relaxed_in": "r²SCAN", "starting_structure": "a calculated one from the Alexandria database"}, "values": {"electron_mass_mₑ": 0.46, "electron_masses_by_direction_mₑ": {"in the ab plane": 0.47, "along c": 0.45}, "electron_density_of_states_mass_mₑ": 0.46, "effective_density_of_conduction_states_at_300_K_per_cm3": 7.8e+18, "conduction_bottom_at": "Γ", "distance_to_the_next_conduction_band_eV": 3.08, "hole_mass_mₑ": 6.2, "hole_masses_by_direction_mₑ": {"in the ab plane": 5.0, "along c": 12}, "hole_density_of_states_mass_mₑ": 8.3, "effective_density_of_valence_states_at_300_K_per_cm3": 6e+20, "valence_top_at": "Γ", "distance_to_the_next_valence_band_eV": 0.0}, "ground_state": {"method": "r²SCAN", "program": "dft", "energy_above_hull_meV_per_atom": 54, "magnetic_order": "none"}, "notes_on_the_results": {"notes": ["Two bands meet at the valence top, to within 5 meV.", "The gap of these bands, 1.12 eV, is well under HSE06's with spin–orbit coupling, 2.45, so their edges may be other states than the real ones, or have other shapes."], "on_the_method": {"known_error": "We have no test on bands as narrow as its holes', whose masses depend strongly on the functional, and whose real carriers often hop as small polarons."}}, "run_times": {"this_property": ["r²SCAN single point with band energies, 5 runs (22 atoms, 36 k-points): from 7 s (bands at 30 k-points) to 29 s (bands at 320 k-points) on 16 vCPUs (AMD EPYC), summing to 88 s.", "BoltzTraP2, band interpolation and Boltzmann transport (22 atoms, 13 bands, 200 irreducible k-points): 6 s on 4 vCPUs (AMD EPYC).", "Together these used 24 vCPU-minutes."]}}